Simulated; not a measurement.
{"formula": "MgFeAl6Si2O12(BO3)2", "space_group": "Pmc2_1", "property": "band gap", "method": {"name": "HSE06, without phonons or spin–orbit coupling", "program": "dft", "known_error": "In our tests on 44 magnetic insulators of 3d metals, HSE06 missed the measured gap, mostly an edge of absorption, by 0.7 eV on average, and was usually too wide."}, "notes": ["Whether the gap is direct is judged in the zone of the magnetic cell, which is twice as large as the crystal's primitive cell and folds its bands.", "Excitations within a partly filled d shell can absorb light far below this gap.", "The remaining notes are on the crystal's structure and ground state.", "r²SCAN+U can choose the wrong magnetic order, or give one to a crystal that really has none."], "values": {"band_gap_eV": 3.88, "gap_type": "direct", "least_direct_gap_eV": 3.88, "sizes_of_the_largest_moments_within_atomic_spheres_μB": {"Fe": 3.4}}, "structure": {"cell": {"a": 5.756, "b": 10.359, "c": 11.04}, "sites": [["Mg", "2a", 0, 0.1565, -0.0002], ["Fe", "2b", 0.5, 0.3495, 0.4372], ["Al", "2a", 0, 0.0243, 0.7718], ["Al", "2b", 0.5, 0.4771, 0.6683], ["Al", "4c", 0.2497, 0.248, 0.2184], ["Al", "4c", 0.2495, 0.251, 0.72], ["Si", "2a", 0, 0.1828, 0.4562], ["Si", "2b", 0.5, 0.3132, 0.9832], ["B", "2a", 0, 0.5005, 0.7209], ["B", "2b", 0.5, 0.0025, 0.7185], ["O", "2a", 0, 0.0244, 0.4311], ["O", "2a", 0, 0.1298, 0.1964], ["O", "2a", 0, 0.2039, 0.8192], ["O", "2a", 0, 0.2254, 0.5986], ["O", "2a", 0, 0.3697, 0.2158], ["O", "2b", 0.5, 0.1272, 0.2213], ["O", "2b", 0.5, 0.2756, 0.8402], ["O", "2b", 0.5, 0.2981, 0.6226], ["O", "2b", 0.5, 0.3661, 0.2376], ["O", "2b", 0.5, 0.4714, 0.0099], ["O", "4c", 0.2048, 0.4321, 0.7222], ["O", "4c", 0.2278, 0.2393, 0.3883], ["O", "4c", 0.2717, 0.255, 0.0482], ["O", "4c", 0.2949, 0.0705, 0.7183]], "relaxed_in": "r²SCAN+U (U = 2.5 eV on Fe)", "starting_structure": "a calculated one from the Materials Project"}, "ground_state": {"method": "r²SCAN+U", "program": "dft", "energy_above_hull_meV_per_atom": 0, "band_gap_eV": 3.27, "magnetic_order": "antiferromagnetic"}, "run_times": {"this_property": ["HSE06 single point (120 atoms, 4 k-points, spin-polarised): 64 s on 32 vCPUs (AMD EPYC)."]}}